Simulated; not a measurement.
{"what": "the O 1s, Si 2p and Zr 3d XPS lines at a defect", "defect": "interstitial H", "place": "2.7 Å into the amorphous SiO₂ from interface 2, orthorhombic Hf₀.₅Zr₀.₅O₂(100) over amorphous SiO₂", "stack": "orthorhombic Hf₀.₅Zr₀.₅O₂(100) on amorphous SiO₂", "series": ["XPS lines: interstitial H in a stack of orthorhombic Hf₀.₅Zr₀.₅O₂(100) on amorphous SiO₂, by its depth at interface 2, orthorhombic Hf₀.₅Zr₀.₅O₂(100) over amorphous SiO₂"], "model": "The clean cell has 261 atoms and is 11.3 × 11.3 Å in the plane. It repeats 13 Å of orthorhombic Hf₀.₅Zr₀.₅O₂ and 13 Å of amorphous SiO₂, with no vacuum. The periodic stack has 13 Å of orthorhombic Hf₀.₅Zr₀.₅O₂(100), at its own lattice, and 13 Å of amorphous SiO₂, with two abrupt interfaces and no hydrogen. The crystal's longest axis is normal to the interfaces, so it is polarised along them, and not across them. The glass was melted and quenched between the crystal's faces, with springs to keep the crystal whole, on the learned potential NEP89, and then annealed on the learned potential PET-MAD, while a restraint kept the layers from polarising along the normal. This one was chosen from 8 that r²SCAN relaxed, by their energies, gaps, built-in fields and odd coordinations. It was made with Hf, of which Zr then replaced half, in an ordered pattern. r²SCAN aged it by keeping whichever of 252 local disturbances lowered it, and relaxed its atoms and its period. It is one model of many possible local structures.", "method": "XPS binding energies by ΔSCF in VASP 6.6.1, with plane waves to 420 eV and PAW potentials, in the screened hybrid HSE06, the meta-GGA r²SCAN and the GGA PBEsol, each self-consistent. A binding energy is the total energy with one core electron taken from one atom, less the ground state's, with the atoms held. The valence electrons relax about the hole. The hole is spherical and has no spin, and the other core electrons are frozen, so there are no multiplets, spin–orbit splittings, satellites or widths. The structures were relaxed beforehand in our DFT code's HSE06. The runs have the one k-point (¼, ¼, ¼). The electron leaves the cell, and the hole's periodic images are removed by this study's own solution of Komsa and Pasquarello's model, with the layers' calculated optical permittivities. That leaves a lone hole at its nearest interface, with the thick layer on each side going on for ever, and with any layer of under 8.5 Å between them as it is. No layer has free carriers. The defect has the lowest form that a search found near its site, from starts that were built by rule or proposed by learned potentials. It's named as it was built, and its bonds show what it became. Only a few of the added and near atoms have a hole. Most near ones were picked for a bond to an added atom or for the largest change of their potential in our DFT code, so they aren't typical. Each charge has the spin that a search for lower electronic states found in our DFT code, and keeps it with the hole. Of the charges that stayed at the defect, those given are up to three that HSE06 has lowest as the Fermi level crosses the gap of orthorhombic Hf₀.₅Zr₀.₅O₂, with the one at its top, and the neutral one of a bare O vacancy. None under −4 was tried, and those over +4 only for some impurities and added protons. The defect's own images are removed by that model too, with static permittivities, and its cell is lined up with the clean stack at the far atoms. The PAW files are H, Hf_sv_GW, O, Si_GW and Zr_sv. VASP's warning from BRMIX comes once, as a charged cell's run starts from neutral atoms' densities, and is harmless there. Where mixing didn't settle, a run went on by direct minimisation, and any error from FEXCP is that first try's.", "known_errors": "Against measurements, this study's HSE06 values (r²SCAN's at metals) were off on average by 0.32 eV (28.4%) in 55 shifts of atoms at interfaces or defects (with the right sign in 50 of the 51 of 0.3 eV or more), 0.33 eV (12.1%) in 16 shifts between layers (with the right sign in 16 of the 16 of 0.3 eV or more) and 0.42 eV (42% of a typical shift of 1 eV) in 38 lines counted from another element's or from a metal's Fermi level. Our marks are 25% with nine right signs in ten for each of the first two groups, and 0.5 eV for the third. By those, the first misses. Without GeO₂'s values, whose miss led us to change Ge's PAW file, the first group was 0.29 eV (26.6%) off, and the first misses. 49 more measured values have no calculated one. A measured peak's assignment to a bonding is itself often inferred, and some were measured on another shell, as Ga's and Ge's 3d. Of the shifts in the first two groups, O's 12 were 0.50 eV (32.1%) off; Si's 36 were 0.20 eV (10.8%) off. As a test of the frozen core, HSE06's shifts between gas molecules were set against all-electron ΔSCF in PySCF: O 1s was, on average over 15 shifts, 0.02 eV (1%) off; Si 2p was, on average over 5 shifts, 0.26 eV (12%) too large; Zr 3d was, in one shift, 0.09 eV (4%) too large. In r²SCAN, a cell of twice the area moved six shifts in three clean stacks by up to 0.04 eV (4% of a shift of 1 eV), and a 4 × 4 mesh of k-points by up to 0.01. A shift between two layers includes this model's interface dipole. Its error can only be judged from the band offsets, which have the functional's own error too. Over this study's defects the size checks average 0.02, 0.03 and 0.07 eV at charges 0, ±1 and ±2 (about 9, 3 and 6% of the initial-state changes), though far-reaching forms have none. At ±3 and ±4, where few have one, the correction for the defect's images averages 0.4 eV (25%). No higher charge has one, so those are the least sure. ", "conventions": "A shift is positive where the binding energy is higher, and counts from a layer's mean line in the clean stack: O 1s and Zr 3d from that of the orthorhombic Hf₀.₅Zr₀.₅O₂ and Si 2p from that of the amorphous SiO₂. A mean line is that of the layer's regular inner atoms, with their mean initial state and the mean screening of up to three of them. A shift's initial-state part is that of the core's Kohn–Sham level in the ground state, and its final-state part is the rest, which comes from how the hole is screened. Each binding energy is calculated as a difference from the same line in a gas, and put on an absolute scale by the measured O 1s at 539.9 eV in H₂O (as given in Huang, J. Chem. Theory Comput., 20, 7990, 2024) and Si 2p at 107.3 eV in SiH₄ (as given in Ozaki, arXiv:1607.05544, 2016). A shift uses no measured value. The valence edge of orthorhombic Hf₀.₅Zr₀.₅O₂ is its bulk's, at the layer's middle in the clean stack, in each functional's own bands, and a crystal's includes spin–orbit coupling. Its distance from this cell's last filled level is our DFT code's, with r²SCAN's for PBEsol. A measurement from the Fermi level is higher by that level's height over the edge. An IAO charge is an atom's charge in our DFT code's intrinsic atomic orbitals, in HSE06, without the hole. Atoms keep their numbers in the clean stack. A depth counts from the plane that divides two layers, which an interface's own atoms can lie on either side of. Interface 1 is orthorhombic Hf₀.₅Zr₀.₅O₂(100) under amorphous SiO₂. Interface 2 is orthorhombic Hf₀.₅Zr₀.₅O₂(100) over amorphous SiO₂. Added atoms follow the last. A change is an atom's binding energy with the defect, less its own in the clean stack. Places in Å count from the defect's centre, with z across the layers. A size check is what a cell of twice the area, relaxed again, would add to a line's initial-state part, going by the potential at that atom in our DFT code's HSE06. The values don't include it.", "mean_lines_of_the_clean_stack": [{"line": "Zr 3d", "layer": "orthorhombic Hf₀.₅Zr₀.₅O₂", "inner_atoms": 15, "of_which_a_hole_counts_in_the_mean": 3, "shift_eV": "the zero", "Zr 3d binding energy from the valence edge of orthorhombic Hf₀.₅Zr₀.₅O₂, less that of gaseous ZrF₄ from the vacuum, eV": {"HSE06": -11.93, "r²SCAN": -11.14, "PBEsol": -10.85}, "standard_deviation_of_their_initial_state_shifts_in_PBEsol_eV": 0.07, "slope_of_the_layer's_initial_state_shifts_along_z_in_PBEsol_eV_per_nm": 0.14, "part of the line that is screening by the other layers, in the continuum model, eV": 0.05}, {"line": "O 1s", "layer": "orthorhombic Hf₀.₅Zr₀.₅O₂", "inner_atoms": 46, "of_which_a_hole_counts_in_the_mean": 3, "shift_eV": "the zero", "O 1s binding energy from the valence edge of orthorhombic Hf₀.₅Zr₀.₅O₂, eV": {"HSE06": 527.29, "r²SCAN": 527.99, "PBEsol": 528.4}, "standard_deviation_of_their_initial_state_shifts_in_PBEsol_eV": 0.2, "slope_of_the_layer's_initial_state_shifts_along_z_in_PBEsol_eV_per_nm": 0.14, "part of the line that is screening by the other layers, in the continuum model, eV": 0.05}, {"line": "Si 2p", "layer": "amorphous SiO₂", "inner_atoms": 22, "of_which_a_hole_counts_in_the_mean": 3, "shift_eV": "the zero", "Si 2p binding energy from the valence edge of orthorhombic Hf₀.₅Zr₀.₅O₂, eV": {"HSE06": 100.08, "r²SCAN": 100.8, "PBEsol": 100.9}, "standard_deviation_of_their_initial_state_shifts_in_PBEsol_eV": 0.19, "slope_of_the_layer's_initial_state_shifts_along_z_in_PBEsol_eV_per_nm": -0.28, "part of the line that is screening by the other layers, in the continuum model, eV": -0.11}, {"line": "O 1s", "layer": "amorphous SiO₂", "inner_atoms": 40, "of_which_a_hole_counts_in_the_mean": 3, "shift_eV": {"HSE06": 1.84, "r²SCAN": 1.93, "PBEsol": 1.84}, "O 1s binding energy from the valence edge of orthorhombic Hf₀.₅Zr₀.₅O₂, eV": {"HSE06": 529.13, "r²SCAN": 529.92, "PBEsol": 530.24}, "standard_deviation_of_their_initial_state_shifts_in_PBEsol_eV": 0.16, "slope_of_the_layer's_initial_state_shifts_along_z_in_PBEsol_eV_per_nm": -0.28, "part of the line that is screening by the other layers, in the continuum model, eV": -0.11}], "the_same_atoms_in_the_clean_stack": [{"atom": "O230", "place": "0.7 Å into the amorphous SiO₂ from interface 2", "bonds_angstrom": {"Si153": 1.614, "Hf9": 2.122}, "bond_angles_degrees": [126], "iao_charge": -0.9, "O 1s shift, eV": {"HSE06": -0.32, "r²SCAN": -0.24, "PBEsol": -0.28}, "parts_of_PBEsol's_shift_eV": {"initial_state": -0.94, "final_state": 0.66}}, {"atom": "Si174", "place": "0.6 Å into the amorphous SiO₂ from interface 2", "bonds_angstrom": {"O258": 1.59, "O227": 1.617, "O223": 1.618, "O261": 1.63}, "iao_charge": 1.75, "Si 2p shift, eV": {"HSE06": -0.62, "r²SCAN": -0.67, "PBEsol": -0.66}, "parts_of_PBEsol's_shift_eV": {"initial_state": -0.14, "final_state": -0.52}}, {"atom": "Zr2", "place": "1.3 Å into the orthorhombic Hf₀.₅Zr₀.₅O₂ from interface 2", "bonds_angstrom": {"O112": 1.979, "O124": 2.012, "O261": 2.044, "O201": 2.154, "O110": 2.251, "O188": 2.279, "O99": 2.678}, "iao_charge": 1.65, "Zr 3d shift, eV": {"HSE06": 0.18, "r²SCAN": 0.17, "PBEsol": 0.16}, "parts_of_PBEsol's_shift_eV": {"initial_state": 0.01, "final_state": 0.15}}], "with_the_defect": [{"charge": "+1", "net_spin_moment_mu_B": 0, "Fermi levels at which our DFT code's HSE06 has it lowest of the charges that stayed at the defect, in eV over the valence edge of orthorhombic Hf₀.₅Zr₀.₅O₂ where that layer comes nearest, in a gap of 5.57 eV": [0.0, 4.44], "place": "2.1 Å into the amorphous SiO₂ from interface 2", "new_bonds_angstrom": {"O230–H262": 0.96}, "broken_bonds_angstrom": {"Hf9–O230": 3.17}, "atoms_with_a_hole": [{"atom": "O230", "which": "bonded to the added H", "place": "1.3 Å into the amorphous SiO₂ from interface 2", "bonds_angstrom": {"H262": 0.964, "Si153": 1.646}, "bond_angles_degrees": [115], "iao_charge": -0.85, "O 1s shift, eV": {"HSE06": 2.19, "r²SCAN": 2.26, "PBEsol": 2.03}, "parts_of_PBEsol's_shift_eV": {"initial_state": 0.43, "final_state": 1.6}, "change_eV": {"HSE06": 2.51, "r²SCAN": 2.5, "PBEsol": 2.31}, "parts_of_PBEsol's_change_eV": {"initial_state": 1.37, "final_state": 0.94}, "size_check_eV": 0.03}, {"atom": "Si174", "which": "7.3 Å from the defect's centre", "place": "0.6 Å into the amorphous SiO₂ from interface 2", "bonds_angstrom": {"O258": 1.587, "O227": 1.619, "O223": 1.619, "O261": 1.631}, "iao_charge": 1.75, "Si 2p shift, eV": {"HSE06": -0.53, "r²SCAN": -0.59, "PBEsol": -0.6}, "parts_of_PBEsol's_shift_eV": {"initial_state": -0.07, "final_state": -0.53}, "change_eV": {"HSE06": 0.08, "r²SCAN": 0.07, "PBEsol": 0.06}, "parts_of_PBEsol's_change_eV": {"initial_state": 0.07, "final_state": -0.01}, "size_check_eV": 0.03}, {"atom": "Zr2", "which": "6.2 Å from the defect's centre", "place": "1.3 Å into the orthorhombic Hf₀.₅Zr₀.₅O₂ from interface 2", "bonds_angstrom": {"O124": 1.99, "O112": 1.998, "O261": 2.031, "O201": 2.176, "O110": 2.246, "O188": 2.268, "O99": 2.703}, "iao_charge": 1.66, "Zr 3d shift, eV": {"HSE06": 0.45, "r²SCAN": 0.42, "PBEsol": 0.4}, "parts_of_PBEsol's_shift_eV": {"initial_state": 0.25, "final_state": 0.15}, "change_eV": {"HSE06": 0.27, "r²SCAN": 0.26, "PBEsol": 0.24}, "parts_of_PBEsol's_change_eV": {"initial_state": 0.23, "final_state": 0.01}, "size_check_eV": 0.04}], "near_atoms_angstrom": {"H262": [0.0, 0.0, 0.0], "O230": [0.32, -0.42, 0.8], "O131": [-0.96, -0.89, -1.67], "Si153": [0.67, -2.02, 0.65], "O142": [-0.84, 2.18, -0.1], "O257": [-0.53, -2.82, -0.09], "Si163": [-1.7, -2.21, -1.03], "Si170": [-0.96, 2.4, 1.49], "O195": [2.02, -2.24, -0.2], "O248": [0.35, 2.18, 2.41], "Si183": [-0.53, -0.51, -3.21], "O249": [-2.2, 1.55, 2.12], "O203": [-1.74, -1.9, 2.32], "O189": [0.99, 0.02, -3.36], "O216": [0.73, -2.69, 2.13], "Si160": [-0.36, 3.28, -1.22], "O260": [1.21, 3.06, -1.41], "Zr2": [4.76, 2.03, 3.35], "Si174": [-5.42, 4.58, 1.5]}, "PBEsol's initial-state changes of the near atoms' lines, with no hole, eV": {"O230 1s": 1.37, "O131 1s": 0.54, "Si153 2p": 0.5, "O142 1s": 0.43, "O257 1s": 0.45, "Si163 2p": 0.41, "Si170 2p": 0.21, "O195 1s": 0.43, "O248 1s": 0.2, "Si183 2p": 0.38, "O249 1s": 0.17, "O203 1s": 0.17, "O189 1s": 0.31, "O216 1s": 0.3, "Si160 2p": 0.27, "O260 1s": 0.24}}, {"charge": "−1", "net_spin_moment_mu_B": 0, "Fermi levels at which our DFT code's HSE06 has it lowest of the charges that stayed at the defect, in eV over the valence edge of orthorhombic Hf₀.₅Zr₀.₅O₂ where that layer comes nearest, in a gap of 5.57 eV": [4.45, 5.57], "place": "0.4 Å into the amorphous SiO₂ from interface 2", "new_bonds_angstrom": {"Zr2–H262": 2.15, "Si174–H262": 1.62}, "broken_bonds_angstrom": {"Zr2–O99": 3.0}, "atoms_with_a_hole": [{"atom": "O230", "which": "6.3 Å from the defect's centre", "place": "0.7 Å into the amorphous SiO₂ from interface 2", "bonds_angstrom": {"Si153": 1.612, "Hf9": 2.145}, "bond_angles_degrees": [125], "iao_charge": -0.91, "O 1s shift, eV": {"HSE06": -0.52, "r²SCAN": -0.44, "PBEsol": -0.45}, "parts_of_PBEsol's_shift_eV": {"initial_state": -1.13, "final_state": 0.68}, "change_eV": {"HSE06": -0.2, "r²SCAN": -0.19, "PBEsol": -0.18}, "parts_of_PBEsol's_change_eV": {"initial_state": -0.19, "final_state": 0.01}, "size_check_eV": -0.01}, {"atom": "Si174", "which": "bonded to the added H", "place": "0.5 Å into the amorphous SiO₂ from interface 2", "bonds_angstrom": {"O258": 1.61, "H262": 1.623, "O223": 1.675, "O261": 1.692, "O227": 1.737}, "iao_charge": 1.58, "Si 2p shift, eV": {"HSE06": -1.32, "r²SCAN": -1.35, "PBEsol": -1.32}, "parts_of_PBEsol's_shift_eV": {"initial_state": -0.57, "final_state": -0.75}, "change_eV": {"HSE06": -0.7, "r²SCAN": -0.68, "PBEsol": -0.66}, "parts_of_PBEsol's_change_eV": {"initial_state": -0.43, "final_state": -0.23}, "size_check_eV": 0.0}, {"atom": "Zr2", "which": "bonded to the added H", "place": "1.1 Å into the orthorhombic Hf₀.₅Zr₀.₅O₂ from interface 2", "bonds_angstrom": {"O261": 2.026, "O124": 2.036, "O112": 2.041, "H262": 2.145, "O201": 2.172, "O110": 2.263, "O188": 2.293}, "iao_charge": 1.6, "Zr 3d shift, eV": {"HSE06": -0.26, "r²SCAN": -0.24, "PBEsol": -0.23}, "parts_of_PBEsol's_shift_eV": {"initial_state": -0.32, "final_state": 0.09}, "change_eV": {"HSE06": -0.44, "r²SCAN": -0.41, "PBEsol": -0.39}, "parts_of_PBEsol's_change_eV": {"initial_state": -0.34, "final_state": -0.05}, "size_check_eV": -0.01}], "near_atoms_angstrom": {"H262": [0.0, 0.0, 0.0], "Si174": [-0.3, 1.59, -0.12], "Zr2": [-1.41, -0.56, 1.52], "O261": [-1.81, 1.15, 0.52], "O258": [-0.16, 1.51, -1.72], "O223": [1.09, 1.89, 0.76], "O124": [0.49, -0.64, 2.25], "O201": [-1.03, -2.53, 0.68], "Hf6": [2.22, 0.56, 1.83], "O249": [2.93, -1.13, 0.44], "O227": [-0.75, 3.23, 0.23], "O188": [-3.08, -1.27, 0.12], "Si158": [-2.39, -2.7, -0.21], "Si184": [-1.02, 1.69, -3.05], "O110": [-1.73, 1.03, 3.09], "O144": [1.41, -3.39, 0.42], "O200": [3.65, 1.18, 0.32], "O230": [-5.62, -2.88, -0.3]}, "PBEsol's initial-state changes of the near atoms' lines, with no hole, eV": {"Si174 2p": -0.43, "Zr2 3d": -0.34, "O261 1s": -0.59, "O258 1s": -0.87, "O223 1s": -0.53, "O124 1s": -0.24, "O201 1s": -0.3, "Hf6 4f": -0.18, "O249 1s": -0.17, "O227 1s": -0.77, "O188 1s": -0.3, "Si158 2p": -0.27, "Si184 2p": -0.47, "O110 1s": -0.17, "O144 1s": -0.22, "O200 1s": -0.22}}], "agreement_of_the_functionals_on_the_changes": {"margin": 0.1, "all methods": {"on_each_atom's_sign": {"agree": 5, "disagree": 0, "too_close_to_tell": 1}, "on_each_pair's_order": {"agree": 15, "disagree": 0}}, "r²SCAN against HSE06": {"on_each_atom's_sign": {"agree": 5, "disagree": 0, "too_close_to_tell": 1}, "on_each_pair's_order": {"agree": 15, "disagree": 0}, "mean_difference": 0.005, "mean_absolute_difference_as_percent_of_the_mean_size": 2.1, "mean_absolute_difference_in_changes_between_atoms_as_percent_of_their_mean_size": 1.7}, "PBEsol against HSE06": {"on_each_atom's_sign": {"agree": 5, "disagree": 0, "too_close_to_tell": 1}, "on_each_pair's_order": {"agree": 15, "disagree": 0}, "mean_difference": -0.0233, "mean_absolute_difference_as_percent_of_the_mean_size": 8.6, "mean_absolute_difference_in_changes_between_atoms_as_percent_of_their_mean_size": 8.1}}, "median minutes for one hole on 32 CPUs, with each functional starting from the last one's orbitals": {"PBEsol": 6.7, "r²SCAN": 6.8, "HSE06": 40.4}, "run_times": ["single points of the ground state in VASP, in PBEsol, then r²SCAN, then HSE06, 3 runs (261 to 262 atoms): 5,825 to 8,077 s each on 32 vCPUs (AMD EPYC).", "single points with a core hole in VASP, in PBEsol, then r²SCAN, then HSE06, 21 runs (261 to 262 atoms): 2,346 to 4,932 s each on 32 vCPUs (AMD EPYC, Intel Xeon)."]}